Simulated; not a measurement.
{"formula": "Tl3TaS4", "space_group": "I-43m", "property": "refractive index and optical absorption", "method": {"name": "r²SCAN with spin–orbit coupling, by independent particles, with the shift that would give HSE06's gap without the coupling, and without excitons, local fields or phonons", "program": "dft", "known_error": "In our tests it missed 15 measured gaps of compounds of Tl, Pb or Bi by 0.4 eV on average, mostly too low, and eight refractive indices were 4% too high."}, "notes": ["Each transition is smeared by 0.1 eV, which limits how well an onset is placed.", "The remaining notes are on the crystal's structure and ground state.", "The gap in r²SCAN+rVV10 is typically 20 to 30% too narrow, by our tests.", "With spin–orbit coupling a gap in r²SCAN+rVV10 is usually too narrow, so it needn't be nearer the real one than the gap without."], "structure": {"cell": {"a": 7.652}, "sites": [["Tl", "6b", 0, 0.5, 0.5], ["Ta", "2a", 0, 0, 0], ["S", "8c", 0.1718, 0.1718, 0.1718]], "relaxed_in": "r²SCAN+rVV10", "starting_structure": "a measured one from the Crystallography Open Database"}, "values": {"refractive_index_at_long_wavelengths": 2.63, "electronic_permittivity": 6.92, "refractive_index_at_589_nm": 2.87, "abbe_number": 8.0, "onset_of_direct_absorption_at_1_per_μm_eV": 2.95, "onset_above_band_gap_eV": 0.29, "onset_of_direct_absorption_at_10_per_μm_eV": 3.26, "direct_absorption_at_589_nm_per_μm": 0, "efficiency_of_an_ideal_solar_cell_0.5_μm_thick_by_direct_absorption_percent": 4.6}, "ground_state": {"method": "r²SCAN+rVV10", "program": "dft", "energy_above_hull_meV_per_atom": 0, "magnetic_order": "none"}, "notes_on_the_results": {"notes": ["Every transition is moved up by 0.41 eV, which without the coupling would make the least direct gap 3.27 eV, as in HSE06. The coupling narrows r²SCAN's least direct gap by 0.34 eV, to 2.51 eV, which the shift makes 2.92 eV. It narrows r²SCAN's band gap by 0.57 eV, and the same change turns the 3.23 eV in HSE06 into 2.66 eV.", "Up to 10 eV, the mean ε₂, smoothed, has peaks of 13 at 4.2 eV, 8.9 at 6.1 eV and 1.8 at 9.5 eV.", "Sunlight (AM1.5G) offers 4.4 mA/cm² above the band gap of 2.66 eV, of which a film 500 nm thick on a mirror, with no reflection at its front, absorbs 2.1 by direct transitions. With only the radiative loss of a perfect absorber with that gap, a film's efficiency would be 4.6%.", "Without the coupling, by the same functional and shift, absorption would reach 1 per μm at 3.36 eV, which is 0.13 eV above its band gap of 3.23 eV; the index at 589 nm would be 2.80; the Abbe number would be 9.6; a film's efficiency would be 2.0%."]}, "run_times": {"this_property": ["r²SCAN single point, 2 runs (8 atoms): 9 s (6×6×6 k-mesh) and 11 s (4×4×4 k-mesh) on 4 vCPUs.", "r²SCAN single point with band energies, 3 runs (8 atoms, 4×4×4 k-mesh): from 6 s (bands at 32 k-points) to 16 s (bands at 25 k-points) on 4 vCPUs, summing to 32 s.", "HSE06 single point with band energies (8 atoms, 4×4×4 k-mesh, bands at 2 k-points): 26 s on 16 vCPUs (AMD EPYC).", "r²SCAN+SOC single point with band energies (8 atoms, 4×4×4 k-mesh, with a search for the band edges over many further k-points): 9 s on 16 vCPUs (AMD EPYC).", "r²SCAN+SOC single point with independent-particle optics (8 atoms, 5×5×5 k-mesh, 30×30×30 k-mesh for the optics, 92 empty bands): 13 min on 32 vCPUs (AMD EPYC).", "r²SCAN single point with independent-particle optics (8 atoms, 5×5×5 k-mesh, 30×30×30 k-mesh for the optics, 46 empty bands): 3.0 min on 16 vCPUs (AMD EPYC).", "r²SCAN single point with independent-particle optics (8 atoms, 5×5×5 k-mesh, 46 empty bands): 49 s on 4 vCPUs (AMD EPYC).", "Together these used 8.2 vCPU-hours."]}}